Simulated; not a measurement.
{"formula": "HgCd3S4", "space_group": "P-43m", "property": "second-order optical susceptibility", "method": {"name": "r²SCAN perturbation theory to third order, for the electrons at low frequency with the ions held, on the structure from r²SCAN+rVV10", "program": "The DFT code, with our own scripts for the figures over directions", "known_error": "In our tests on CdTe, ZnGeP₂, GaAs and ZnO, whose gaps in r²SCAN are under 1.5 eV, the largest entries were 1.2, 1.2, 1.35 and 3.2 times those measured with infrared light (ZnO's by Zu et al., arXiv:2304.14532), and a smaller entry was far rougher."}, "notes": ["The response has local fields but no excitons, and keeps r²SCAN's own gap, which is about 1.1 eV on its k-mesh, though a mesh can miss the band edges.", "d is half of χ⁽²⁾, in Voigt's notation with x, y and z along a, b and c. Symmetry, and Kleinman's at low frequency, gives the entries that aren't listed, and all change sign in the inverted crystal.", "A powder's d is Kurtz and Perry's root mean square over orientations, which ignores phase matching. The largest d is a size, without its sign.", "A direction in square brackets is a lattice vector's.", "The tests that give the known error had no compound of Hg.", "The values leave out spin–orbit coupling.", "The remaining notes are on the crystal's structure and ground state.", "Without spin–orbit coupling, a narrow gap in r²SCAN+rVV10 of a compound of Sb, Te, Hg or Tl can be too wide as well as too narrow."], "structure": {"cell": {"a": 5.861}, "sites": [["Hg", "1a", 0, 0, 0], ["Cd", "3c", 0, 0.5, 0.5], ["S", "4e", 0.2518, 0.2518, 0.2518]], "relaxed_in": "r²SCAN+rVV10", "starting_structure": "a calculated one from the Alexandria database"}, "values": {"powder_d_pm_per_V": 23.4, "largest_d_with_pump_and_harmonic_polarised_alike_pm_per_V": 32.0, "light_polarised_for_that_d": "along [111]", "d_pm_per_V": {"d14": 27.7}, "refractive_index": 2.501, "miller_ratio_pm_per_V": 0.162}, "ground_state": {"method": "r²SCAN+rVV10", "program": "dft", "energy_above_hull_meV_per_atom": 15, "magnetic_order": "none"}, "notes_on_the_results": {"notes": ["Miller's ratio is the powder's d over the cube of the mean linear susceptibility. The run bounds its own numerical error at 0.01 pm/V in an entry of d."]}, "run_times": {"this_property": ["r²SCAN DFPT Raman tensors and χ⁽²⁾ with their ground state (8 atoms, 4×4×4 k-mesh, 8×8×8 k-mesh for the density and further k-points of its own for the field's response): 2.1 min on 16 vCPUs (AMD EPYC)."]}}